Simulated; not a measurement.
{"formula": "NiSi2", "space_group": "Cmce", "property": "electric field gradients and quadrupole couplings", "method": {"name": "r²SCAN", "program": "our DFT code", "known_error": "In our tests on 74 crystals, 83 quadrupole couplings of various elements lay typically 10% from the measured ones, and within 25% four times in five, though small ones can be far off."}, "notes": ["The gradients are for atoms at rest. Vzz is the tensor's principal value of largest size. A coupling is the size of eQVzz/h, for the isotope's tabulated quadrupole moment Q (Stone, IAEA, INDC(NDS)-0833, 2021). A site's number counts its element's sites in the structure's order.", "The gradient at Ni is less sure than the known error says. In our repeats of gradients over 0.3 × 10²¹ V/m² that passed our other checks, our DFT code's and VASP's sizes differed by over a quarter at 17 of 48 sites of Ni and 12 of 44 of Ir, against 4% of all others."], "caution": "Some of these results are doubtful; see the notes after them.", "structure": {"cell": {"a": 10.132, "b": 5.471, "c": 5.469}, "sites": [["Ni", "8d", 0.1206, 0, 0], ["Si", "8e", 0.25, 0.2435, 0.25], ["Si", "8f", 0, 0.1545, 0.344]], "relaxed_in": "r²SCAN", "starting_structure": "a calculated one from the Alexandria database"}, "values": {"sites": {"Ni": {"Vzz_1e21_V_per_m2": -0.73, "asymmetry": 0.26, "Vzz_axis": "along a (towards a neighbouring Ni)", "isotope": "61Ni", "quadrupole_coupling_size_MHz": 2.87, "highest_NQR_line_MHz": 1.45}, "Si1": {"Vzz_1e21_V_per_m2": -0.28, "asymmetry": 0.3}, "Si2": {"Vzz_1e21_V_per_m2": 1.9, "asymmetry": 0.21}}}, "ground_state": {"method": "r²SCAN", "program": "our DFT code", "energy_above_hull_meV_per_atom": 76, "magnetic_order": "none"}, "notes_on_the_results": {"notes": ["By Löwdin's projections, Ni's d orbitals hold 8.86 electrons, and dxy + dx²−y² − (dxz + dyz)/2 − dz² is −0.03, with z along the axis of Vzz. These counts move charge from anions to cations, so they compare only between sites with like neighbours, and to about 0.03 electron. A positive imbalance makes Vzz more positive, but uneven p orbitals, which aren't counted, often outweigh it.", "At Si1 and Si2, a coarser mesh of k-points may change the gradient by up to a quarter, or by 0.04 × 10²¹ V/m² where it is small.", "The remaining notes are on the crystal's structure and ground state.", "The crystal lies 76 meV per atom above another structure of this formula, a measured one (COD 1537763) in space group Fm-3m."]}, "run_times": {"this_property": ["Our DFT code, r²SCAN single point with electric field gradients, 2 runs (12 atoms): 6 s (640 k-points) and 9 s (1,400 k-points) on 16 vCPUs (AMD EPYC).", "Our DFT code, r²SCAN single point (12 atoms, 640 k-points): 8 s on 16 vCPUs (AMD EPYC).", "Together these used 6.1 vCPU-minutes."]}}